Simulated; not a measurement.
{"formula": "Y4Rh3Zn", "space_group": "Pmmm", "property": "surface energy and work function", "of": {"face": "(0 1 1)", "termination": "half a plane of YZn, with YRh at 1.10 Å beneath it as cut"}, "method": {"name": "r²SCAN on a slab", "program": "dft", "known_error": "In our r²SCAN tests, work functions were 0.2 eV too low on average and up to 0.7 (37 faces of 16 crystals), and five elements' mean surface energies within 21% of measurement; compounds' are untested."}, "notes": ["The surface stress is rough: in our test on one face of a metal, it went from 0.8 to 1.9 N/m with the mesh and the thickness.", "The cut leaves half of one plane on each side, and a face that ends in a whole plane can have very different values.", "The cut breaks 21.3 Y–Rh (2.97 to 2.99 Å), 13.3 Y–Y (3.40 to 3.50 Å), 10.6 Y–Zn (2.99 to 3.04 Å), 5.3 Rh–Rh (3.44 Å) and 5.3 Rh–Zn (3.46 Å) bonds per nm², for the two new faces together.", "The slab is bare and stoichiometric. A learned potential (PET-OMat) chose its cut and starting positions, from which r²SCAN relaxed it. A reconstruction may have been missed, and no other thickness was tried."], "values": {"surface_energy_J_per_m2": 1.44, "work_function_eV": 3.23, "tensile_surface_stress_averaged_over_directions_N_per_m": 0.3, "outer_atoms_move_out_from_slab_middle_A": {"Zn": 0.25, "Y": -0.39}}, "structure": {"cell": {"a": 3.454, "b": 4.879, "c": 9.734}, "sites": [["Y", "1a", 0, 0, 0], ["Y", "1c", 0, 0, 0.5], ["Y", "2r", 0, 0.5, 0.2427], ["Rh", "1f", 0.5, 0.5, 0], ["Rh", "2s", 0.5, 0, 0.2486], ["Zn", "1h", 0.5, 0.5, 0.5]], "relaxed_in": "r²SCAN", "starting_structure": "a guess, made by putting other elements into another crystal's structure, and relaxing or resizing it with learned potentials", "slab": {"atoms": 48, "thickness_A": 13.1, "surface_cell": {"a": 6.91, "b": 10.89, "gamma": 90.0}}}, "ground_state": {"method": "r²SCAN", "program": "dft", "energy_above_hull_meV_per_atom": 18, "magnetic_order": "none"}, "notes_on_the_results": {"notes": ["Another cut of this face gives 1.43 J/m², as the mean of its two sides.", "Another cut of this face gives 1.48 J/m², as the mean of its two sides."]}, "run_times": {"this_property": ["The learned potential PET-OMat, first guess at the structure, which DFT may not use (8 atoms): 10 s on 4 vCPUs (AMD EPYC).", "The learned potential PET-OMat, screening and relaxations of candidate slabs, 3 runs (at most 112 atoms): from 27 s (1 face) to 3.1 min (12 faces) on 16 vCPUs, summing to 4.4 min.", "r²SCAN relaxation in a fixed cell, 6 runs (cell with vacuum): from 18 s (16 atoms, 88 k-points, 4 steps) to 3.7 min (48 atoms, 24 k-points, 5 steps) on 16 vCPUs, summing to 9.2 min.", "r²SCAN single point, 10 runs: from 13 s (8 atoms, 1,344 k-points) to 3.9 min (48 atoms, 40 k-points, cell with vacuum) on 16 vCPUs, summing to 8.9 min.", "Together these used 6.0 vCPU-hours.", "These runs were for 6 cuts of its faces together."]}}